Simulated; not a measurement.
{"material": "amorphous Ge₁₀Te₉₀", "family": "infrared chalcogenide glasses", "design": {"base": "Te", "second": "Ge", "second_percent": 10, "third": null, "third_percent": 0, "fourth": null, "fourth_percent": 0}, "nominal_atomic_percent": {"Ge": 10.0, "Te": 90.0}, "method": "One cell of this glass, which learned potentials quenched from the melt and DFT then relaxed. One cell's values scatter about the glass's. The melts were cooled under a load, which was chosen to bring six trial glasses near their measured densities. So fast a quench leaves more disorder than a real glass has, and the composition may really crystallise or unmix. The cells were relaxed in r²SCAN+rVV10 at one k-point, without spin, first by VASP and then more tightly by our DFT code, which moved this cell's atoms by up to 1.34 Å. The density, the neighbours, the spectrum and HSE06's levels are our DFT code's, of the cells as it left them. The moduli, the formation energy and any dielectric constant are VASP's, of the cells as VASP had left them. A cell counts as relaxed if no force is over 0.15 eV/Å. A learned potential proposes how the ions follow a strain or a field, and directions in which it slides are pinned. That can leave one cell's modulus a fifth too high. The moduli are Voigt's averages, an upper bound. Neighbours are counted within 0.4 Å of the sum of their covalent radii but not across four-membered rings, and their means are over the atoms. The mean bond length averages each kind of bond's median. The formation energy is from the elements' crystals and molecules, whose runs had their own cutoff and k-meshes, with no correction. The electrons' responses are plain r²SCAN's. The spectrum is our DFT code's, of independent electrons on a 2×2×2 mesh, with the empty bands raised by HSE06's shift. Tauc's line is fitted where α is 100,000 to 400,000 per cm. The index is at 1550 nm, from that spectrum alone. The index leaves out the defects' absorption, below the Tauc gap or under 0.25 eV in r²SCAN. A nearly gapless cell's index can be a fifth from the others'. The gap between a cell's HSE06 levels is left out where its gap at Γ in r²SCAN+rVV10 is under 0.25 eV, as such a cell may have a lower state with spin.", "check_against_measurements": {"summary": "Against measurements on chalcogenide films and glasses, this method's mean error, and its root-mean-square error in a change, were: density 3% low and 4% (32 cases, and 1 with no value); Young's modulus 14% low and 20% (32 cases); index 7% high and 11% (18 cases); dielectric constant κ 4% high and 24% (8 cases, and 2 with no value); Tauc gap 22% low and 29% (27 cases). Over amorphous materials of all sorts, they were 1% high and 2% for 50 bond lengths, and 1% high and 13% for 53 coordination numbers. Between like materials the Tauc gap did no better than predicting no change. There were too few cases to judge dielectric constant κ. No formation energy or thermal conductivity was compared. The check didn't have our DFT code's relaxation, spectra and levels, so the errors with those are untested.", "properties": {"density": {"bar": "met", "least_change_taken_as_resolved": "10%"}, "Young's modulus": {"bar": "missed, with an error in a change of 20%, against a bar of 13% and 44% for predicting no change", "least_change_taken_as_resolved": "22%"}, "refractive index": {"bar": "missed, with an error in a change of 11%, against a bar of 3.5% and 22% for predicting no change", "least_change_taken_as_resolved": "13%"}, "mean bond length": {"bar": "missed, with an error in a change of 2.7% among films, against a bar of 2% and 22% for predicting no change", "least_change_taken_as_resolved": "4%"}, "mean coordination number": {"bar": "missed, with an error in a change of 13% (15% among films), against a bar of 10% and 69% for predicting no change", "least_change_taken_as_resolved": "17%"}}, "failed": {"Tauc gap, between like materials": "an error in a change of 29%, against a bar of 9% and 24% for predicting no change"}}, "atoms_in_the_cell": {"Ge": 10, "Te": 90}, "density_g_per_cm3": 5.573, "youngs_modulus_gpa": null, "mean_coordination": 2.36, "mean_bond_length_angstrom": 2.755, "formation_energy_ev_per_atom": 0.102, "refractive_index": null, "tauc_gap_ev": 0.786, "bulk_modulus_gpa": null, "shear_modulus_gpa": null, "hse06_gap_between_levels_at_gamma_ev": null, "failures": [], "structure_from_the_learned_potential": {"cubic_cell_side_angstrom": 15.173, "positions_angstrom": {"Ge": [[10.159, 8.034, 5.182], [6.148, 13.339, 1.697], [1.385, 4.14, 14.978], [3.335, 3.878, 12.231], [11.367, 7.225, 8.614], [6.486, 6.834, 6.198], [12.386, 3.534, 8.472], [3.292, 5.127, 8.692], [5.445, 9.699, 1.349], [13.694, 1.159, 10.596]], "Te": [[10.325, 5.65, 2.085], [14.815, 15.053, 8.618], [10.603, 1.578, 3.184], [13.784, 14.012, 2.734], [6.436, 0.321, 3.142], [6.719, 1.483, 6.792], [2.813, 2.111, 14.122], [8.809, 7.113, 11.553], [9.499, 1.28, 6.795], [4.561, 7.405, 4.492], [6.614, 7.473, 2.075], [7.343, 9.137, 7.197], [14.219, 3.713, 10.265], [14.706, 1.863, 4.661], [11.919, 3.304, 12.628], [10.03, 2.211, 14.314], [8.239, 3.786, 1.015], [14.903, 7.588, 10.354], [14.458, 8.767, 14.158], [2.256, 14.467, 5.032], [12.052, 7.601, 3.514], [1.19, 13.616, 11.302], [11.22, 9.368, 7.181], [11.673, 0.531, 0.798], [9.637, 11.425, 10.197], [2.25, 12.417, 1.891], [15.077, 12.814, 0.367], [15.114, 10.099, 9.107], [14.653, 8.862, 5.663], [5.804, 4.919, 7.885], [11.899, 12.561, 9.095], [1.662, 5.246, 6.671], [3.614, 14.956, 11.658], [7.574, 14.358, 10.307], [4.349, 7.972, 13.621], [9.103, 9.414, 1.518], [15.049, 6.119, 2.54], [0.753, 10.936, 13.231], [14.228, 3.398, 0.699], [14.791, 11.581, 5.591], [2.92, 2.815, 9.903], [6.164, 13.841, 6.477], [6.12, 7.778, 10.851], [12.332, 13.503, 13.104], [0.563, 1.366, 2.01], [10.775, 6.888, 14.848], [8.978, 6.225, 8.9], [3.101, 3.413, 5.012], [5.391, 11.431, 3.326], [6.536, 4.129, 3.298], [11.064, 0.767, 10.683], [12.55, 11.708, 3.824], [4.871, 11.584, 12.942], [13.682, 11.741, 11.237], [5.816, 4.618, 12.121], [2.534, 5.165, 1.927], [2.44, 10.981, 9.928], [9.92, 14.302, 5.003], [11.122, 11.325, 0.936], [12.572, 3.417, 3.919], [6.843, 1.719, 11.365], [6.082, 10.54, 10.629], [4.86, 10.627, 6.975], [2.452, 12.615, 7.404], [8.581, 12.703, 6.921], [6.944, 10.577, 14.576], [9.98, 3.156, 9.482], [4.813, 3.287, 1.235], [3.327, 8.281, 6.874], [1.131, 8.471, 3.445], [12.163, 7.929, 10.967], [3.253, 1.248, 6.773], [8.268, 13.815, 13.391], [13.525, 9.764, 1.389], [6.506, 0.83, 13.984], [8.373, 9.74, 4.367], [13.053, 5.541, 13.93], [8.851, 5.726, 5.563], [4.039, 13.68, 0.057], [4.908, 13.9, 9.293], [14.677, 0.349, 12.859], [8.704, 13.709, 1.025], [3.802, 1.114, 2.836], [12.889, 1.33, 7.093], [10.298, 11.35, 12.933], [1.522, 5.673, 12.848], [3.041, 9.077, 0.609], [6.183, 6.075, 14.704], [2.949, 7.262, 10.138], [12.656, 5.636, 7.0]]}}, "structure_relaxed_by_dft": {"cubic_cell_side_angstrom": 15.38, "positions_angstrom": {"Ge": [[10.187, 8.113, 5.277], [6.147, 13.499, 1.897], [1.343, 4.306, 15.148], [3.421, 3.862, 12.468], [11.55, 7.171, 8.772], [6.475, 6.978, 6.324], [12.053, 3.392, 8.618], [3.321, 5.215, 8.803], [6.054, 9.541, 1.254], [13.537, 1.067, 10.725]], "Te": [[11.014, 5.929, 1.826], [14.474, 15.313, 8.585], [10.21, 1.191, 2.555], [14.322, 14.921, 2.009], [5.613, 15.187, 3.834], [7.156, 0.896, 7.23], [2.549, 2.114, 14.256], [9.068, 6.848, 12.146], [9.35, 1.917, 5.867], [4.57, 7.599, 4.604], [7.344, 7.566, 2.448], [7.266, 9.387, 7.219], [14.111, 3.562, 10.192], [13.813, 1.759, 5.11], [11.745, 4.162, 12.519], [9.784, 3.493, 14.389], [8.128, 3.797, 1.816], [15.362, 7.75, 10.426], [14.847, 9.24, 14.708], [1.476, 14.668, 5.308], [12.233, 7.458, 3.773], [1.392, 13.813, 11.374], [11.414, 9.262, 7.282], [11.295, 1.339, 0.028], [9.906, 11.365, 10.593], [2.582, 12.447, 1.538], [0.558, 13.777, 0.128], [0.559, 10.068, 8.994], [14.865, 9.088, 5.542], [5.807, 5.007, 7.926], [11.984, 12.882, 9.506], [1.504, 5.25, 6.92], [3.939, 15.07, 11.771], [7.734, 14.794, 10.043], [3.576, 9.549, 13.241], [9.785, 9.663, 1.576], [15.319, 6.496, 2.269], [1.115, 11.015, 13.432], [14.235, 3.912, 0.657], [14.618, 11.819, 5.647], [2.939, 2.938, 10.06], [7.062, 13.641, 6.344], [6.401, 7.527, 11.673], [12.843, 13.379, 13.237], [0.117, 2.001, 2.526], [11.517, 7.655, 15.109], [9.154, 6.293, 9.409], [2.709, 3.352, 5.257], [5.432, 11.28, 3.115], [6.078, 3.695, 3.713], [10.882, 0.628, 10.853], [12.176, 11.61, 4.212], [5.78, 11.705, 12.957], [14.097, 11.941, 11.166], [5.947, 4.341, 12.848], [2.493, 5.034, 2.037], [2.682, 11.445, 10.24], [10.9, 13.873, 5.025], [11.613, 11.698, 0.725], [11.789, 3.168, 3.901], [6.781, 1.937, 11.6], [6.546, 10.123, 10.714], [4.542, 11.084, 6.911], [2.229, 12.841, 7.339], [9.596, 12.902, 7.306], [7.822, 10.409, 14.917], [9.807, 3.15, 9.979], [4.63, 2.936, 1.421], [3.266, 8.603, 6.821], [1.072, 8.916, 3.248], [12.636, 8.273, 10.854], [2.89, 1.139, 6.878], [8.243, 13.538, 12.609], [14.175, 10.467, 1.67], [7.246, 0.311, 14.182], [8.354, 9.915, 4.688], [13.436, 5.925, 13.891], [8.84, 5.916, 5.8], [4.457, 13.825, 15.315], [5.111, 13.941, 9.495], [14.667, 0.402, 12.92], [8.491, 14.106, 1.005], [3.288, 0.836, 2.803], [12.05, 1.003, 7.363], [11.052, 10.959, 13.347], [1.885, 5.908, 13.047], [3.951, 8.3, 0.29], [6.873, 5.83, 0.295], [3.149, 7.213, 10.406], [12.479, 5.414, 7.07]]}}, "structure_as_vasp_had_left_it": {"cubic_cell_side_angstrom": 15.4, "positions_angstrom": {"Ge": [[10.183, 8.05, 5.422], [6.054, 13.593, 1.609], [1.37, 4.327, 15.231], [3.461, 3.873, 12.516], [11.707, 7.123, 8.837], [6.526, 6.676, 6.304], [12.661, 3.431, 8.577], [3.433, 5.013, 8.843], [5.677, 9.739, 1.319], [13.97, 1.119, 10.902]], "Te": [[10.579, 6.014, 2.25], [15.065, 15.329, 8.824], [10.449, 1.68, 2.628], [14.146, 14.638, 2.437], [6.148, 0.064, 3.441], [6.592, 1.314, 6.813], [2.664, 2.165, 14.378], [9.119, 6.56, 12.049], [9.38, 1.51, 6.294], [4.572, 7.354, 4.621], [7.02, 7.666, 2.231], [7.249, 9.007, 7.386], [14.536, 3.617, 10.314], [14.543, 1.897, 4.645], [11.766, 4.163, 12.524], [9.837, 2.653, 13.883], [8.059, 4.186, 1.046], [15.384, 7.693, 10.316], [14.413, 9.127, 14.52], [2.232, 14.651, 5.173], [12.235, 7.649, 3.896], [1.578, 13.842, 11.66], [11.19, 9.266, 7.51], [11.425, 1.04, 0.109], [9.977, 11.783, 10.475], [2.333, 12.576, 2.086], [0.133, 13.229, 0.451], [0.506, 9.93, 8.784], [14.576, 9.304, 5.795], [5.913, 4.7, 7.94], [12.023, 13.282, 9.457], [1.669, 5.105, 6.926], [4.13, 14.891, 12.229], [7.846, 14.927, 10.349], [3.863, 8.416, 13.431], [9.311, 9.664, 1.576], [15.216, 6.402, 2.453], [0.761, 10.831, 13.288], [14.287, 3.786, 0.57], [14.956, 12.034, 5.569], [2.987, 2.789, 10.185], [6.357, 13.821, 6.771], [6.58, 7.54, 11.18], [12.82, 13.438, 13.336], [0.393, 1.666, 2.014], [11.04, 7.55, 0.022], [9.361, 5.955, 9.355], [2.948, 3.339, 5.097], [5.595, 11.56, 3.203], [6.477, 3.991, 3.34], [11.342, 0.471, 10.71], [12.75, 12.232, 3.8], [5.067, 11.028, 12.976], [14.248, 11.987, 11.45], [5.951, 4.601, 12.599], [2.475, 5.13, 2.088], [2.536, 11.446, 10.297], [9.799, 14.605, 4.817], [11.213, 11.732, 0.913], [12.384, 3.363, 3.77], [6.959, 2.039, 11.467], [6.651, 10.295, 10.78], [4.579, 10.741, 7.08], [2.561, 12.733, 7.592], [8.988, 13.136, 7.052], [7.301, 10.519, 14.832], [10.254, 3.036, 9.633], [4.709, 3.175, 1.269], [3.208, 8.259, 6.818], [0.769, 8.832, 3.49], [12.691, 8.148, 10.996], [3.169, 1.224, 6.947], [8.385, 13.947, 13.117], [13.661, 10.35, 1.599], [7.061, 0.807, 14.121], [8.234, 9.707, 4.853], [13.181, 5.92, 14.17], [8.968, 5.722, 5.76], [3.944, 13.674, 0.013], [5.298, 13.948, 9.7], [14.85, 0.382, 13.189], [8.448, 14.132, 0.718], [3.625, 1.015, 2.917], [13.02, 1.12, 7.282], [10.729, 11.331, 13.266], [1.809, 5.862, 13.075], [3.2, 9.327, 0.568], [6.558, 6.241, 15.195], [3.184, 7.12, 10.317], [12.841, 5.537, 7.081]]}}, "notes_on_the_results": {"why_null": "Values of hse06_gap_between_levels_at_gamma_ev and refractive_index that aren't known to be sound are left out. Values of youngs_modulus_gpa, bulk_modulus_gpa and shear_modulus_gpa that aren't known to be sound are left out."}, "run_times": ["melt and quench on a learned NEP in LAMMPS, and an anneal on PET-MAD-S 1.6, 6 runs (100 atoms): 616 to 1,425 s each on 4 vCPUs (AMD EPYC, Intel Xeon).", "r²SCAN+rVV10 relaxation in our DFT code, 6 runs (100 atoms): 222 to 1,266 s each on 8 vCPUs (Intel Xeon).", "r²SCAN optical spectrum and HSE06 levels in our DFT code, 6 runs (100 atoms): 163 to 391 s each on 16 vCPUs (AMD EPYC, Intel Xeon)."]}